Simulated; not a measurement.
{"formula": "Dy3NS3", "space_group": "Pnma", "property": "Bader charges", "method": {"name": "r²SCAN, with Bader's analysis of the density", "program": "our DFT code", "known_error": "In our tests on ten compounds of lanthanides with 4f in the core, our DFT code's charge on the lanthanide was 0.03 to 0.08 e higher than VASP's, and no other element's differed by more."}, "notes": ["Sites are numbered by element in the order of the structure's list, and are given only where an element's atoms differ by 0.05 e or more.", "A Bader charge is not an oxidation state: in a salt it's usually smaller, and in an alloy it also counts how the atoms share the space.", "Our own script averages the atoms' charges, and gives any maximum of the density on a bond between two like atoms of a non-metal or metalloid to those atoms.", "The remaining notes are on the crystal's structure and ground state.", "Dy is calculated as trivalent, with its 4f electrons held in the core, so their moment and levels are left out. Its PAW file is pslibrary's, regenerated with an added f projector that was set by agreement with VASP.", "The gap in r²SCAN is typically 20 to 30% too narrow, by our tests."], "caution": "The crystal's structure or ground state is in some doubt; see the notes after the results.", "structure": {"cell": {"a": 11.92, "b": 3.814, "c": 12.867}, "sites": [["Dy", "4c", 0.0486, 0.25, 0.1425], ["Dy", "4c", 0.065, 0.25, 0.6323], ["Dy", "4c", 0.2104, 0.25, 0.8591], ["N", "4c", 0.0335, 0.25, 0.7982], ["S", "4c", 0.0942, 0.25, 0.4015], ["S", "4c", 0.2764, 0.25, 0.1915], ["S", "4c", 0.3674, 0.25, 0.4902]], "relaxed_in": "r²SCAN", "starting_structure": "a calculated one from the Materials Project"}, "values": {"mean_charges_e": {"Dy": 1.96, "N": -1.76, "S": -1.37}, "charges_of_unlike_sites_e": {"S1": -1.4, "S2": -1.37, "S3": -1.34}, "mean_basin_volumes_Å3": {"Dy": 15.6, "N": 15.5, "S": 28.0}}, "ground_state": {"method": "r²SCAN", "program": "our DFT code", "energy_above_hull_meV_per_atom": 6, "magnetic_order_without_4f_moments": "none"}, "notes_on_the_results": {"notes": ["The remaining notes are on the crystal's structure and ground state.", "Learned potentials relaxed some other structures of this formula and put them higher, and DFT didn't calculate them, so one may still be lower."]}, "run_times": {"this_property": ["Our DFT code, r²SCAN single point with Bader charges (28 atoms, 84 k-points): 15 s on 16 vCPUs (AMD EPYC)."]}}